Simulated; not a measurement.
{"series": "Binding of L, with a charge of 0, to give Sc(III) with 1 × L, at a net charge of +3", "what_changes": "the ligand L", "about": "These values are gathered from the members' own records, and the series may have further members that aren't given here. A pair of members is compared in the methods that have both. The methods disagree on it if two put it in opposite orders, each by more than any stated margin, and it's otherwise too close to tell if one is within that margin. Signs are counted likewise. A percentage is null where the mean size is within the margin. Agreement between methods doesn't show that they're right.", "quantities": [{"quantity": "log₁₀ K of binding, with 12 outer waters", "methods_and_checks": ["Single points in def2-TZVPD and SMD water, with any CCSD(T) in a local approximation (DLPNO) and near its basis limit, on B3LYP-D4's structures and vibrations of the lowest forms that a learned potential proposed, at 25 °C. Any CCSD(T) has ωB97M-V's outer waters. All methods share their arrangements, which scatter by about 6 kJ/mol a solute, so small differences between members may be chance. Against 553 binding constants that were measured, or follow from measured constants, ωB97M-V's values with 12 outer waters were 2.5 powers of ten off on average (50% of their mean size), with a mean error of +1.8. The other methods' average misses were: PBE0-D3(BJ) 3.3, r²SCAN-D4 2.9, CCSD(T) 2.5 (on 131). Between like-charged cases that differ only in the ion or the ligand, the 2741 changes were off by 67% of their measured mean size, and 92% of the 1754 of a power of ten or more had the right sign. Within one oxidation state, the 2708 changes were off by 67% of their measured mean size, and 92% of the 1736 of a power of ten or more had the right sign. The check of ωB97M-V, whose marks were 2 powers of ten, 50% and 85%, was missed."], "members": [{"member": "ammonia, as NH₃", "note": "[Sc(H₂O)₇]³⁺ + NH₃ ⇌ [Sc(NH₃)(H₂O)₇]³⁺.", "ωB97M-V": 2.2, "PBE0-D3(BJ)": -0.2, "r²SCAN-D4": 1.4, "CCSD(T)": 1.5}, {"member": "hydroxylamine, as NH₂OH", "note": "[Sc(H₂O)₇]³⁺ + NH₂OH ⇌ [Sc(NH₂OH)(H₂O)₆]³⁺ + H₂O. Its record lists a doubt.", "ωB97M-V": 5.6, "PBE0-D3(BJ)": 6.7, "r²SCAN-D4": 6.7, "CCSD(T)": 5.3}], "agreement": {"margin": 0.5, "all methods": {"on_each_member's_sign": {"agree": 1, "disagree": 0, "too_close_to_tell": 1}, "on_each_pair's_order": {"agree": 1, "disagree": 0}}, "PBE0-D3(BJ) against ωB97M-V": {"on_each_member's_sign": {"agree": 1, "disagree": 0, "too_close_to_tell": 1}, "on_each_pair's_order": {"agree": 1, "disagree": 0}, "mean_difference": -0.65, "mean_absolute_difference_as_percent_of_the_mean_size": 44.9, "mean_absolute_difference_in_changes_between_members_as_percent_of_their_mean_size": 102.9}, "r²SCAN-D4 against ωB97M-V": {"on_each_member's_sign": {"agree": 2, "disagree": 0}, "on_each_pair's_order": {"agree": 1, "disagree": 0}, "mean_difference": 0.15, "mean_absolute_difference_as_percent_of_the_mean_size": 24.4, "mean_absolute_difference_in_changes_between_members_as_percent_of_their_mean_size": 55.9}, "CCSD(T) against ωB97M-V": {"on_each_member's_sign": {"agree": 2, "disagree": 0}, "on_each_pair's_order": {"agree": 1, "disagree": 0}, "mean_difference": -0.5, "mean_absolute_difference_as_percent_of_the_mean_size": 12.8, "mean_absolute_difference_in_changes_between_members_as_percent_of_their_mean_size": 11.8}}}, {"quantity": "log₁₀ K of binding, with no outer waters", "methods_and_checks": ["Single points in def2-TZVPD and SMD water, with any CCSD(T) in a local approximation (DLPNO) and near its basis limit, on B3LYP-D4's structures and vibrations of the lowest forms that a learned potential proposed, at 25 °C. Each species' form was chosen by ωB97M-V, allowing for outer waters, and so needn't be its lowest without them, or in another method. Against 553 binding constants that were measured, or follow from measured constants, ωB97M-V's values with no outer waters were 9.3 powers of ten off on average (185% of their mean size), with a mean error of +9.3. The other methods' average misses were: PBE0-D3(BJ) 10.0, r²SCAN-D4 10.1, LC-ωPBE-D3(BJ) 10.4, CCSD(T) 9.1 (on 188). Between like-charged cases that differ only in the ion or the ligand, the 2741 changes were off by 121% of their measured mean size, and 93% of the 1754 of a power of ten or more had the right sign. Within one oxidation state, the 2708 changes were off by 120% of their measured mean size, and 93% of the 1736 of a power of ten or more had the right sign. The check of ωB97M-V, whose marks were 2 powers of ten, 50% and 85%, was missed."], "members": [{"member": "ammonia, as NH₃", "note": "[Sc(H₂O)₇]³⁺ + NH₃ ⇌ [Sc(NH₃)(H₂O)₇]³⁺.", "ωB97M-V": 1.8, "PBE0-D3(BJ)": 1.5, "r²SCAN-D4": 2.2, "LC-ωPBE-D3(BJ)": 1.5, "CCSD(T)": 1.1}, {"member": "hydroxylamine, as NH₂OH", "note": "[Sc(H₂O)₇]³⁺ + NH₂OH ⇌ [Sc(NH₂OH)(H₂O)₆]³⁺ + H₂O. Its record lists a doubt.", "ωB97M-V": 4.2, "PBE0-D3(BJ)": 5.4, "r²SCAN-D4": 5.8, "LC-ωPBE-D3(BJ)": 5.0, "CCSD(T)": 3.9}], "agreement": {"margin": 0.5, "all methods": {"on_each_member's_sign": {"agree": 2, "disagree": 0}, "on_each_pair's_order": {"agree": 1, "disagree": 0}}, "PBE0-D3(BJ) against ωB97M-V": {"on_each_member's_sign": {"agree": 2, "disagree": 0}, "on_each_pair's_order": {"agree": 1, "disagree": 0}, "mean_difference": 0.45, "mean_absolute_difference_as_percent_of_the_mean_size": 25.0, "mean_absolute_difference_in_changes_between_members_as_percent_of_their_mean_size": 62.5}, "r²SCAN-D4 against ωB97M-V": {"on_each_member's_sign": {"agree": 2, "disagree": 0}, "on_each_pair's_order": {"agree": 1, "disagree": 0}, "mean_difference": 1.0, "mean_absolute_difference_as_percent_of_the_mean_size": 33.3, "mean_absolute_difference_in_changes_between_members_as_percent_of_their_mean_size": 50.0}, "LC-ωPBE-D3(BJ) against ωB97M-V": {"on_each_member's_sign": {"agree": 2, "disagree": 0}, "on_each_pair's_order": {"agree": 1, "disagree": 0}, "mean_difference": 0.25, "mean_absolute_difference_as_percent_of_the_mean_size": 18.3, "mean_absolute_difference_in_changes_between_members_as_percent_of_their_mean_size": 45.8}, "CCSD(T) against ωB97M-V": {"on_each_member's_sign": {"agree": 2, "disagree": 0}, "on_each_pair's_order": {"agree": 1, "disagree": 0}, "mean_difference": -0.5, "mean_absolute_difference_as_percent_of_the_mean_size": 16.7, "mean_absolute_difference_in_changes_between_members_as_percent_of_their_mean_size": 16.7}}}, {"quantity": "the product's shortest bond from the centre to that ligand, in Å", "methods_and_checks": ["B3LYP-D4 in C-PCM water, with no outer waters. Each species' form was chosen by ωB97M-V, allowing for outer waters, and so needn't be its lowest without them, or in another method."], "members": [{"member": "ammonia, as NH₃", "note": "In [Sc(NH₃)(H₂O)₇]³⁺.", "B3LYP-D4": 2.282}, {"member": "hydroxylamine, as NH₂OH", "note": "In [Sc(NH₂OH)(H₂O)₆]³⁺.", "B3LYP-D4": 2.04}]}]}